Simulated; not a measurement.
{"formula": "ZrCoSb", "space_group": "F-43m", "property": "sound speeds, the Debye temperature, and rough estimates of the thermal conductivity", "method": {"name": "Christoffel's equation for sound, starting from the crystal as relaxed in vdW-DF2", "program": "VASP 6.6.1", "run_in": "vdW-DF2", "by_quantity": ["Debye temperature, longitudinal speed of sound, transverse speed of sound: vdW-DF2, from the elastic constants"], "in_general": "The elastic constants, from strained cells in the ground state's own method, give the speeds and the Debye temperature. Cahill's model gives the conductivity of a glass, and Slack's formula a rough one for the crystal, with no scattering calculated and the anharmonicity guessed from Poisson's ratio. In our test on 51 measured crystals, with r²SCAN's elastic constants, Slack's was typically off by a factor of 2.6, either way. The ground state's own program gives the stresses. Our own scripts fit the elastic constants to them, and apply the published formulas."}, "values": {"longitudinal_sound_speed_of_a_polycrystal_in_km/s": 5.11, "shear_sound_speed_of_a_polycrystal_in_km/s": 2.9, "Debye_mean_of_the_sound_speeds_in_km/s": 3.22, "highest_sound_speed_in_any_direction_in_km/s": 5.34, "lowest_sound_speed_in_any_direction_in_km/s": 2.72, "acoustic_impedance_of_a_polycrystal_in_MRayl": 37.8, "Debye_temperature_from_the_elastic_constants_in_K": 351, "least_lattice_thermal_conductivity_at_300_K_by_Cahill's_model_in_W/(m_K)": 0.75, "lattice_thermal_conductivity_at_300_K_by_Slack's_formula_in_W/(m_K)": 22.2}, "structure": {"cell": {"a": 6.253}, "sites": [["Zr", "4a", 0, 0, 0], ["Co", "4c", 0.25, 0.25, 0.25], ["Sb", "4b", 0.5, 0.5, 0.5]], "relaxed_in": "vdW-DF2", "starting_structure": "a calculated one from the Open Quantum Materials Database"}, "notes_on_the_results": {"notes": ["Sound, from the elastic constants by VASP's vdW-DF2: in a polycrystal 5.11 km/s lengthwise and 2.90 in shear, from a bulk modulus of 110 GPa, a shear modulus of 62.1 GPa and a density of 7.39 g/cm³. Its acoustic impedance is 37.8 MRayl.", "The three waves' speeds in km/s are 5.34, 2.72 and 2.72 along a. Over all directions they range from 2.72 to 5.34.", "Debye temperature: 351 K, from a mean speed of 3.22 km/s, which is over the single crystal's directions and weights the slowest waves most.", "Cahill's model gives 0.75 W/(m K) at 300 K for the conductivity that its lattice would have as a glass, which is roughly the least that it could have.", "Slack's formula gives 22 W/(m K) at 300 K, for 3 atoms in the primitive cell and a Grüneisen parameter of 1.56, which is only guessed from Poisson's ratio, 0.26. No scattering of phonons was calculated."]}, "run_times": {"this_calculation": ["The learned potential PET-OMat, finite-difference Hessian to precondition DFT's relaxation, 2 runs (3 atoms): 8 s each on 4 vCPUs (Intel Xeon).", "VASP, vdW-DF2 relaxation in a fixed cell for the elastic constants, 2 runs (3 atoms, 7×7×7 k-mesh, 3 steps): 64 s to 3.1 min each on 16 vCPUs (AMD EPYC).", "Together these used 68 vCPU-minutes."]}}